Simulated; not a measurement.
{"formula": "K2TeO2F4", "space_group": "I4/m", "property": "band gap", "method": {"name": "HSE06, without phonons or spin–orbit coupling, but for the values that name the coupling", "program": "dft", "known_error": "In our tests on crystals other than halides to which it gave 4 to 6 eV, HSE06 missed 14 measured band gaps by 0.4 eV on average, nearly always too narrow, and 28 edges of absorption by as much, either way."}, "notes": ["The change that spin–orbit coupling makes to the gap is from HSE06 made self-consistent with it.", "Coordinates of k are in the reciprocal axes of the conventional cell."], "structure": {"cell": {"a": 5.675, "c": 9.544}, "sites": [["K", "4d", 0, 0.5, 0.25], ["Te", "2a", 0, 0, 0], ["O", "4e", 0, 0, 0.1896], ["F", "8h", 0.1688, 0.2973, 0]], "relaxed_in": "r²SCAN", "starting_structure": "a calculated one, made by putting other elements into a structure from the Materials Project or the Crystallography Open Database and relaxing it with the learned potential PET-OMat"}, "values": {"band_gap_eV": 5.43, "gap_type": "indirect, but nearly direct", "valence_top_at": "zone-boundary point k = (0, 0, 1)", "conduction_bottom_at": "Γ", "least_direct_gap_eV": 5.45, "least_direct_gap_at": "Γ", "band_gap_with_spin_orbit_eV": 5.43, "least_direct_gap_with_spin_orbit_eV": 5.45}, "ground_state": {"method": "r²SCAN", "program": "dft", "energy_above_hull_meV_per_atom": 0, "band_gap_eV": 4.17, "band_gap_with_spin_orbit_eV": 4.16, "magnetic_order": "none"}, "run_times": {"this_property": ["HSE06 single point with band energies, 2 runs (9 atoms): 5 s (32 k-points, bands at 2 k-points) and 6 s (3×3×3 k-mesh, bands at 1 k-point) on 16 vCPUs (AMD EPYC).", "HSE06+SOC single point with band energies (9 atoms, 3×3×3 k-mesh, bands at 1 k-point): 25 s on 16 vCPUs (AMD EPYC).", "Together these used 9.6 vCPU-minutes."]}}